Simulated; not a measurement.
{"formula": "Ca2TaMoO6", "space_group": "P2_1/c", "property": "refractive index and optical absorption", "method": {"name": "r²SCAN+U by independent particles, moved to HSE06's gap, without excitons, local fields, phonons or spin–orbit coupling", "program": "dft", "known_error": "We have no test on magnets, and in our tests on 54 other crystals with direct gaps over 1.2 eV, it missed the refractive index measured below the gap by 3% on average."}, "notes": ["In a magnet one shift for all transitions is crude, and those within an ion's own shell, which colour many such crystals, are missing.", "Spin–orbit coupling, which is left out, may change the gap and this spectrum.", "The onsets share the error of HSE06's gap. In our one test on a magnet of a 4d or 5d metal HSE06's gap was about 2 eV wider than the measured one, and in 44 magnetic insulators of 3d metals it missed by 0.7 eV on average.", "Coordinates of k are in the reciprocal axes of the conventional cell.", "The remaining notes are on the crystal's structure and ground state.", "The gap in r²SCAN+U may be too narrow, but a U on Mo or W can also open a gap in a crystal that is really a metal.", "r²SCAN+U can choose the wrong magnetic order, or give one to a crystal that really has none."], "caution": "Some of these results are doubtful; see the notes after them.", "values": {"refractive_index_at_long_wavelengths": 2.21, "electronic_permittivity": 4.89, "refractive_index_at_589_nm": 2.32, "refractive_index_at_589_nm_by_polarisation": {"at 11° from c": 2.31, "at 24° from a": 2.32, "along b": 2.34}, "birefringence_at_long_wavelengths": 0.024, "birefringence_at_589_nm": 0.03, "abbe_number": null, "onset_of_direct_absorption_at_1_per_μm_eV": 3.01, "onset_above_band_gap_eV": 0.66, "onset_of_direct_absorption_at_10_per_μm_eV": 3.3, "direct_absorption_at_589_nm_per_μm": 0, "efficiency_of_an_ideal_solar_cell_0.5_μm_thick_by_direct_absorption_percent": 3.9}, "structure": {"cell": {"a": 5.488, "b": 5.68, "c": 9.567, "beta": 124.73}, "sites": [["Ca", "4e", 0.2342, 0.0529, 0.7476], ["Mo", "2a", 0, 0, 0], ["Ta", "2d", 0.5, 0, 0.5], ["O", "4e", 0.1592, 0.1931, 0.4517], ["O", "4e", 0.2532, 0.7122, 0.4434], ["O", "4e", 0.3595, 0.0376, 0.2585]], "relaxed_in": "r²SCAN+U (U = 2.7 eV on Mo)", "starting_structure": "a guess, made by putting other elements into a known structure and scaling its cell"}, "ground_state": {"method": "r²SCAN+U", "program": "dft", "energy_above_hull_meV_per_atom": 0, "magnetic_order": "antiferromagnetic"}, "notes_on_the_results": {"notes": ["Every transition is moved down by 0.13 eV, which makes the least direct gap 2.61 eV, as in HSE06. The band gap in HSE06 is 2.35 eV, and without phonons nothing is absorbed between the two.", "The transition across r²SCAN+U's least direct gap, at the zone-boundary point k = (0.5, 0.5, −0.5), is forbidden or nearly so: its Kane energy 2|p|²/m is under 0.01 eV. The first transition at that point whose mean Kane energy is 1 eV or more lies 2.28 eV higher.", "Direct absorption that is under 1 per μm, but can still matter in a thick piece, begins at the least direct gap of 2.61 eV.", "The polarisations' onsets lie close together: their spread, from where one reaches 1 per μm to where all do, is 0.03 eV.", "Up to 10 eV, the mean ε₂, smoothed by 0.1 eV, has peaks of 4.3 at 3.5 eV, 6.5 at 5.9 eV and 5.0 at 8.4 eV.", "The mean index rises by 0.1104 from 656 to 486 nm, for an Abbe number of 12.0, which doesn't count, since the crystal absorbs at or near those wavelengths.", "Sunlight (AM1.5G) offers 8.2 mA/cm² above the band gap of 2.35 eV, of which a film 500 nm thick on a mirror, with no reflection at its front, absorbs 2.1 by direct transitions. With only the radiative loss of a perfect absorber with that gap, a film's efficiency would be 3.9%.", "HSE06 can hold up moments and open a false gap in a compound of a 4d or 5d metal that is really a metal, as many ruthenates and molybdates are.", "The remaining notes are on the crystal's structure and ground state.", "In rougher runs, whose k-points may differ, another magnetic order lies only 0.2 meV per Mo below the one that is given, and has a gap in r²SCAN+U that is about 0.3 eV wider."]}, "run_times": {"this_property": ["HSE06 single point with band energies (20 atoms, 36 k-points, bands at 6 k-points, spin-polarised): 40 s on 16 vCPUs (AMD EPYC).", "PBEsol+U single point (20 atoms, 12 k-points, spin-polarised): 11 s on 4 vCPUs (AMD EPYC).", "HSE06 single point (20 atoms, 36 k-points, spin-polarised): 40 s on 16 vCPUs (AMD EPYC).", "r²SCAN+U single point with independent-particle optics (20 atoms, 150 k-points, 75-point k-mesh for the optics, 179 bands, k·p interpolation between the k-points, spin-polarised): 62 s on 16 vCPUs (AMD EPYC).", "r²SCAN+U single point with independent-particle optics (20 atoms, 150 k-points, 1 k-point for the optics, 71 empty bands, spin-polarised): 57 s on 16 vCPUs (AMD EPYC).", "Together these used 54 vCPU-minutes."]}}